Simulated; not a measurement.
{"formula": "Ca(SCN)2", "space_group": "C2/c", "property": "electronic permittivity and Born charges", "method": {"name": "HSE06 perturbation theory, with the ions held, on the structure from r²SCAN", "program": "dft", "known_error": "In our tests of HSE06 on 19 crystals without moments, the electronic permittivity was typically 2% from the measured one, and at worst 35% too low."}, "notes": ["The indices and the reflectance, at normal incidence, hold well below the gap and above the vibrations, and the polarisability is by Clausius and Mossotti's relation. A single permittivity is a mean over directions, and the single index and the reflectance follow from the mean electronic permittivity. The principal indices are listed lowest first, and the birefringence is their spread.", "Tensors have x along a and y in the plane of a and b, and a Born tensor is that of the atom at its site's listed position, with a row for each direction of the field.", "The structure's stability wasn't tested in HSE06.", "The remaining notes are on the crystal's structure and ground state.", "The gap in r²SCAN is typically 20 to 30% too narrow, by our tests."], "values": {"electronic_permittivity": 3.41, "refractive_index": 1.85, "principal_refractive_indices": [1.66, 1.882, 1.985], "birefringence": 0.325, "reflectance_below_the_gap": 0.089, "electronic_polarisability_Å3_per_formula_unit": 12.9, "electronic_permittivity_tensor": [[3.3, 0, -0.36], [0, 3.94, 0], [-0.36, 0, 3.0]], "born_charges_e": [{"site": "Ca", "mean": 2.8, "tensor": [[2.75, 0, -0.2], [0, 3.2, 0], [-0.2, 0, 2.46]]}, {"site": "C", "mean": 1.05, "tensor": [[0.8, 1.17, -0.56], [1.19, 1.86, -0.87], [-0.59, -0.91, 0.48]]}, {"site": "N", "mean": -1.58, "tensor": [[-1.23, -0.89, 0.37], [-0.84, -2.24, 0.32], [0.41, 0.55, -1.27]]}, {"site": "S", "mean": -0.87, "tensor": [[-0.94, 0.24, 0.29], [0.26, -1.22, -0.4], [0.28, -0.39, -0.44]]}]}, "structure": {"cell": {"a": 9.754, "b": 6.404, "c": 7.761, "beta": 90.29}, "sites": [["Ca", "4e", 0, 0.0883, 0.25], ["C", "8f", 0.1162, 0.3599, 0.8979], ["N", "8f", 0.0566, 0.2128, 0.95], ["S", "8f", 0.2006, 0.4426, 0.3233]], "relaxed_in": "r²SCAN", "starting_structure": "a measured one from the Crystallography Open Database"}, "ground_state": {"method": "r²SCAN", "program": "dft", "energy_above_hull_meV_per_atom": 193, "magnetic_order": "none"}, "run_times": {"this_property": ["HSE06 single point (14 atoms, 16 k-points): 6 s on 16 vCPUs (AMD EPYC).", "HSE06 DFPT permittivity and Born charges with their ground state (14 atoms, 16 k-points, further k-points of its own for the field's response): 33 s on 16 vCPUs (AMD EPYC).", "Together these used 10 vCPU-minutes."]}}